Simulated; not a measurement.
{"formula": "Fe4CoNi", "space_group": "C2/m", "property": "magnetic moments under pressure", "method": {"name": "r²SCAN, from cells of slightly less and more volume with the shape and atoms relaxed, at 0 K", "program": "dft", "known_error": "In our tests of r²SCAN on three strongly magnetic metals, the net moment's fall with pressure was within 12% of the measured one in two of them, but three times too small in YFe₂, and in 29 crystals whose d ln m/d ln V was 1 or more, another meta-GGA found no magnetic order in half, and typically differed by a factor of two in the rest."}, "notes": ["The remaining notes are on the crystal's structure and ground state.", "r²SCAN puts the magnetic metals Cr, Fe and Co too low in energy beside many of their compounds, so one that has been made can seem unstable, most of all where that element is among its competing phases.", "r²SCAN can give a metal moments that are too large, or that the real one lacks, and can choose the wrong order."], "values": {"log_moment_slope_with_log_volume": 0.4, "hydrostatic_bulk_modulus_GPa": 190}, "structure": {"cell": {"a": 9.08, "b": 2.877, "c": 5.581, "beta": 107.91}, "sites": [["Fe", "4i", 0.3343, 0, 0.6693], ["Fe", "4i", 0.3354, 0, 0.1658], ["Co", "2a", 0, 0, 0], ["Ni", "2c", 0, 0, 0.5]], "relaxed_in": "r²SCAN", "starting_structure": "a calculated one from the Alexandria database"}, "ground_state": {"method": "r²SCAN", "program": "dft", "energy_above_hull_meV_per_atom": 29, "magnetic_order": "ferromagnetic"}, "notes_on_the_results": {"notes": ["With 2% less and more volume (steps of 0.02 in ln V), and the shape and atoms relaxed, in the same magnetic order, the pressure changes by +4.00 and −3.61 GPa, which is a bulk modulus of 190 GPa. Each 1% of volume changes a by 0.38%, b by 0.33% and c by 0.28%, and the angles too.", "The integral of the spin density's size, which is 2.61 μB per atom, changes by −0.79% when squeezed and by +0.81% when stretched, so d ln m/d ln V is 0.40. The net moment changes by −0.079 and +0.088 μB per formula unit."]}, "run_times": {"this_property": ["r²SCAN relaxation in a fixed cell, 9 runs (6 atoms, 1,152 k-points, spin-polarised): from 15 s to 41 s (both of those: 3 steps) on 16 vCPUs, summing to 3.8 min."]}}